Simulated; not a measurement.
{"step": "H2O* + I* → HI* + OH*", "face": "NbSi₂(10-12)", "about": "Part of a network of reactions for the thermal atomic layer deposition of NbSi2 on itself. The slab was cut from the crystal at rev-vdW-DF2's lattice (a = 4.810, c = 6.607 Å), and is 7.6 Å thick, with its lowest 52% of atoms held and Si outermost. In rev-vdW-DF2 it had the lowest surface energy, by only 1 to 3%, of 24 endings of 6 low-index faces that aren't polar, each in its smallest cell, at chemical potentials midway between those of the film's equilibria with its two neighbouring solids. In rev-vdW-DF2's tests of this slab with Cl, CO and an adatom, a finer k-mesh than the energies' moved an energy of adsorption by up to 0.006 eV (0.5%), a wider cell (where the site was the same) by 0.01 eV (1.0%), and more held layers by 0.03 eV (2.5%), where the percentages are of those energies' mean size.", "method": "Plane-wave PAW DFT in our DFT code. rev-vdW-DF2 made the structures and vibrations, from starts that learned potentials proposed, and r²SCAN+rVV10, optB88-vdW and RPBE are single points on those structures. optB88-vdW is close kin to rev-vdW-DF2, so their agreement shows little, and RPBE has no dispersion, so it binds large fragments too weakly. A star marks what is adsorbed. Each fragment is alone in its cell on a clean face, where a film that grows is crowded and rough. Energies are electronic, with no zero-point energy unless they say so. The slab is Nb27Si60, with its lowest 45 atoms held, in a cell of 1.53 nm² by 25 Å, with a dipole correction. Its k-mesh is 2×2 shifted for structures and 3×3 shifted for energies, which are extrapolated from a Gaussian smearing of 0.2 eV. Each energy had a search for lower electronic states. rev-vdW-DF2's also tested for a magnet, and the other methods have spin only where it found one. Wavenumbers are with the slab held still, so by the reduced mass the stretch of a bond to one of its atoms is too low, by up to about half where that atom is much the lighter. Reactants and products are each at their lowest found, and apart, from runs that aren't among those timed here. Atoms count as bonded within 1.22 times the sum of their covalent radii plus 0.1 Å, and hollows of different stacking aren't told apart.", "search": "The learned potential PET-MAD began 18 scans and 40 guesses with the bonds half made, and refined the lowest, which it also tried at 24 other places. Another learned potential climbed from 32 copies of the lowest tops. DFT tried 3 of the lowest paths, and a lower one may exist. Moves between sites and conformers are taken to be faster than the step. One calculator jumped between all these structures, which is the likely cause of any warning on its trajectory's energy.", "known_errors": ["Against 15 barriers of small molecules on Ru, Rh, Ir and NiAl, derived from measurements (three are those of functionals that match molecular beams, one of them RPBE), the mean absolute error was 0.41 eV (46% of the mean size) in rev-vdW-DF2, 0.50 (55%) in r²SCAN+rVV10, 0.35 (39%) in optB88-vdW and 0.16 (18%) in RPBE. On average rev-vdW-DF2 put the 7 from the gas 0.56 eV (77%) too low, the 5 splittings on the surface 0.29 eV (31%) too low and the 3 recombinations 0.28 eV (22%) too high. In rev-vdW-DF2, 29 differences between them of over 0.2 eV (0.87 on average) were 58% off, and 86% had the right sign. So rev-vdW-DF2 missed our pass mark (0.2 eV and 25%, with differences under 50% off and 85% right in sign). RPBE met it. Trends between faces are barely tested. No measured case had a halogen, a precursor or a large ligand, or was on Mo or a silicide.", "A random 162 steps were searched again on PET-MAD alone, about three times as hard and from another seed. In rev-vdW-DF2 its top was over 0.1 eV lower (about 14% of a typical barrier) in 24, and that much higher in 11. Only 10 of the lower ones were converged saddles that lead to the products, and those were at most 0.5 eV lower.", "As a test of the program alone, VASP made r²SCAN+rVV10 single points on the same structures for 1099 steps of smaller fragments without spin. Its barriers differed from our DFT code's by a mean 0.004 eV (0.6% of their mean size), and by at most 0.03."], "outcome": "The top is a saddle that was converged on DFT's forces, with a negative curvature along its mode. DFT relaxations from its two sides gave the structures before and after it. Those could stop at 0.05 eV/Å, so either may be a shelf and no true minimum.", "top_above_the_reactants_eV": {"rev-vdW-DF2": 0.72, "r²SCAN+rVV10": 0.79, "optB88-vdW": 0.71, "RPBE": 0.91, "range": "0.20 eV, 26% of their mean size (0.08 eV without RPBE)"}, "reaction_energy_eV": {"rev-vdW-DF2": 0.53, "r²SCAN+rVV10": 0.58, "optB88-vdW": 0.49, "RPBE": 0.59, "range": "0.10 eV, 18% of their mean size (0.09 eV without RPBE)", "signs": "agree"}, "rates": {"about": "By transition-state theory, at kT/h over the highest in free energy of the top and the two sides, with no tunnelling, diffusion or count of equivalent paths. Where two fragments meet, a constant is per site, and is to be multiplied by both coverages. The adsorbate's atoms vibrate harmonically on a rigid slab, with imaginary modes and those under 50 cm⁻¹ raised to that, which understates the entropy of what is loosely bound.", "°C": [200, 300, 400], "forward": {"rev-vdW-DF2_zero_point_change_to_the_top_eV": -0.15, "rev-vdW-DF2_prefactor_over_the_top_at_300_°C_per_s": "4.3e+11", "log10_rate_constant_per_s": {"rev-vdW-DF2": [5.5, 6.6, 7.3], "r²SCAN+rVV10": [4.8, 6.0, 6.8], "optB88-vdW": [5.6, 6.6, 7.4], "RPBE": [3.5, 4.9, 5.9], "range": [2.1, 1.7, 1.5], "range_without_RPBE": [0.8, 0.6, 0.6]}}, "backward": {"rev-vdW-DF2_zero_point_change_to_the_top_eV": -0.03, "rev-vdW-DF2_prefactor_over_the_top_at_300_°C_per_s": "2.5e+12", "log10_rate_constant_per_s": {"rev-vdW-DF2": [10.7, 11.0, 11.2], "r²SCAN+rVV10": [10.5, 10.8, 11.1], "optB88-vdW": [10.3, 10.7, 11.0], "RPBE": [9.3, 9.9, 10.2], "range": [1.4, 1.1, 1.0], "range_without_RPBE": [0.4, 0.3, 0.2]}}}, "in_rev-vdW-DF2": {"apart": {"H2O*": "O to 1 Nb", "I*": "I to 1 Nb and 1 Si", "HI*": "I to 1 Nb", "OH*": "O to 1 Nb and 1 Si"}, "along_the_path": {"before": {"eV_against_the_top_on_the_structures_mesh": -0.47, "parting_O1–H2_Å": 0.99, "forming_H2–I4_Å": 2.48, "bonded": "O to 1 Nb; I to 1 Nb and 1 Si"}, "top": {"eV_against_the_top_on_the_structures_mesh": 0.0, "parting_O1–H2_Å": 1.39, "forming_H2–I4_Å": 1.8, "bonded": "O to 1 Nb and 1 Si; I to 1 Nb"}, "after": {"eV_against_the_top_on_the_structures_mesh": -0.1, "parting_O1–H2_Å": 3.41, "forming_H2–I4_Å": 1.68, "bonded": "O to 1 Nb and 1 Si; I to 1 Nb"}}, "at_the_top": {"bonds_to_the_slab_Å": {"O1–Si(s)": [1.87], "O1–Nb(s)": [2.37], "I4–Nb(s)": [3.2]}, "own_bonds_Å": {"O1–H3": 0.98, "H2–I4": 1.8}, "bader_charge_e": -0.67, "bader_charges_e": {"O1": -1.3, "H2": 0.27, "H3": 0.59, "I4": -0.23}, "work_function_eV": {"clean": 4.98, "with_it": 4.55}, "d_band_centre_of_the_bonded_atoms_when_clean_eV": 0.62, "largest_move_of_a_slab_atom_Å": 0.21, "wavenumbers_cm-1": "427i 42 55 75 233 311 510 628 731 856 1085 3578", "structure_Å": "O1 0.00 0.00 1.16; H2 -0.31 1.22 1.73; H3 0.43 -0.59 1.82; I4 -0.58 2.98 2.03; Nb(s) 1.37 0.38 -0.74; Si(s) -1.04 -0.88 -0.11; Nb(s) -0.06 3.29 -1.11"}}, "run_times": ["a search for a fragment's poses with the learned potential PET-MAD (90 atoms): 194 s on 16 vCPUs (Intel Xeon).", "a search for a step's saddles with the learned potential PET-MAD (91 atoms): 963 s on 16 vCPUs (AMD EPYC).", "rev-vdW-DF2 search for a saddle and its ends in our DFT code, with the learned potential PET-MAD choosing the steps, 2 runs (91 atoms): 437 to 911 s each on 16 vCPUs (AMD EPYC, Intel Xeon).", "rev-vdW-DF2 relaxation of a slab in our DFT code (87 atoms): 33 s on 16 vCPUs (AMD EPYC).", "rev-vdW-DF2 single point on a slab in our DFT code, with a search for lower electronic states, 3 runs (87 to 91 atoms): 16 to 283 s each on 16 vCPUs (AMD EPYC, Intel Xeon).", "r²SCAN+rVV10 single point on a slab in our DFT code, with a search for lower electronic states, 2 runs (87 to 91 atoms): 89 to 215 s each on 16 vCPUs (AMD EPYC, Intel Xeon).", "optB88-vdW single point on a slab in our DFT code, with a search for lower electronic states, 2 runs (87 to 91 atoms): 47 to 48 s each on 16 vCPUs (AMD EPYC).", "RPBE single point on a slab in our DFT code, with a search for lower electronic states, 2 runs (87 to 91 atoms): 24 to 40 s each on 16 vCPUs (AMD EPYC).", "searches for saddles and their ends with a learned potential, and not DFT (91 atoms): 19 s on one shared H100.", "rev-vdW-DF2 force constants of an adsorbate by finite differences in our DFT code (91 atoms): 358 s on 16 vCPUs (AMD EPYC)."]}